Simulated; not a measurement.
{"formula": "Fe6Co", "space_group": "R-3", "property": "magnetocrystalline anisotropy and orbital moments", "method": {"name": "r²SCAN with spin–orbit coupling, in the projected form, by second variation, summed by tetrahedra, without the spins' canting", "program": "dft", "known_error": "On 20 ferromagnetic metals in our tests, given their measured structures and orders, it had the measured easy direction for 16 and the anisotropy constant within a factor of two for 10, but another order can reverse its sign. r²SCAN has no unique form for spins that can tilt. On 60 random magnets with small cells, in the DFT code but with smearing, older PAW data and coarser k-meshes, the spin–orbit part in its multicollinear form, which we trust less, differed from the projected form's by a median of 21%, and had the other sign for 6."}, "notes": ["The anisotropy field is 2K/M, the magnetic hardness is √(K/μ₀M²), and the bound on the energy product is for a coercivity as large as that field.", "The anisotropy is for 0 K, and includes the dipolar energy. We haven't tested the orbital moments against measurements.", "The remaining notes are on the crystal's structure and ground state.", "r²SCAN puts the magnetic metals Cr, Fe and Co too low in energy beside many of their compounds, so one that has been made can seem unstable, most of all where that element is among its competing phases.", "r²SCAN can give a metal moments that are too large, or that the real one lacks, and can choose the wrong order."], "caution": "The crystal's structure or ground state is in some doubt; see the notes after the results.", "values": {"anisotropy_constant_MJ_per_m3": 0.3, "anisotropy_energy_meV_per_magnetic_atom": 0.021, "easy_axis": "c", "direction_is_clear_of_the_k_point_error": true, "anisotropy_field_T": 0.29, "magnetic_hardness_parameter": 0.24, "bound_on_the_energy_product_kJ_per_m3": 524, "spin_magnetisation_T": 2.54, "orbital_moments_μB": {"spins along c": {"Fe": 0.049, "Co": 0.069}, "spins along a": {"Fe": 0.048, "Co": 0.076}}}, "structure": {"cell": {"a": 10.631, "c": 2.483}, "sites": [["Fe", "18f", 0.0476, 0.2372, 0.6741], ["Co", "3a", 0, 0, 0]], "relaxed_in": "r²SCAN", "starting_structure": "a calculated one from the Alexandria database"}, "ground_state": {"method": "r²SCAN", "program": "dft", "energy_above_hull_meV_per_atom": 19, "magnetic_order": "ferromagnetic"}, "notes_on_the_results": {"notes": ["Spin–orbit coupling is added to the collinear state by second variation. In r²SCAN the spin moments within atomic spheres are Fe 2.79, Co 1.98 μB. The magnetic atoms are taken to be those of Fe and Co.", "The easy axis is c. Spins at right angles to it, along a, cost 0.0214 meV per magnetic atom more, so K = 0.296 MJ/m³, to within about 0.044 from the k-points and how they are summed.", "In meV per magnetic atom, the energy along a less that along c is made of +0.0148 from spin–orbit coupling in second variation with smearing, +0.0063 from removing the smearing and +0.0002 from the dipolar fields between the atoms (without a sample's shape). Half the change in each element's spin–orbit energy is Fe +0.0190, Co −0.0043. That splits what two elements cause together equally between them, and would add up to the first part if second order were exact.", "Orbital moments are means over a site's atoms, projected on orthogonalised (Löwdin) atomic orbitals, in second variation, and positive where parallel to the atom's spin.", "The dipolar part is summed over the spin density of the run without spin–orbit coupling. It leaves out each atom's field on itself, taking an atom to be all the points that lie nearest to it. With touching spheres as the atoms, it would be +0.0001 meV per magnetic atom, in place of +0.0002.", "In its projected form, r²SCAN sees the spin density only along the direction that is being tested, so a tilt of the spins away from that direction has no exchange field. Symmetry lets the spins cant when they lie along some of these directions. The projected form leaves out the energy of that canting, which can exceed the whole anisotropy, and reverse its sign.", "The finest k-mesh has 4,320 points. The directions' energies are summed on it by tetrahedra, which have no smearing but converge more slowly with the k-mesh. The density, the spin and orbital moments and the elements' shares have a Gaussian smearing of 0.1 eV. The PAW data and the cutoff, of 561 eV, are the defaults of the DFT code.", "The remaining notes are on the crystal's structure and ground state.", "Another structure of this formula, one from Alexandria in space group R-3m, lies 11 meV per atom below the crystal."]}, "run_times": {"this_property": ["r²SCAN single point (7 atoms, 540 k-points, spin-polarised): 20 s on 4 vCPUs (Intel Xeon).", "NumPy and SciPy, dipolar sum over the spin density: 3 s on 4 vCPUs (Intel Xeon).", "r²SCAN single point with force-theorem magnetic anisotropy, continued from the converged state (7 atoms, 540 k-points, 4,320-point k-mesh for the non-self-consistent bands, spin-polarised): 3.9 min on 4 vCPUs (Intel Xeon).", "Together these used 17 vCPU-minutes."]}}